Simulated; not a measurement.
{"formula": "SrMgB2O5", "space_group": "P2_1/c", "property": "point defect", "of": {"defect": "Li on Sr's site"}, "method": {"name": "r²SCAN supercell at one k-point, searched from several starting structures in PBEsol, corrected for its size, and set against HSE06's band edges", "program": "VASP 6.6.1, with our DFT code for the band edges and the permittivity, and pydefect 0.10.1 for the correction", "known_error": "Twenty-four acceptors' levels were 0.26 eV from measured ones on average, and mostly too deep, and localised holes were up to 0.8 eV too deep; formation energies were 0.5 eV off for Schottky and Frenkel pairs, nearly all in halides, and a like calculation of neutral oxygen vacancies was 0.8 eV off."}, "notes": ["Charges from +1 to −1 were calculated, in a supercell of 144 atoms whose images lie 12.4 Å apart. There, at one mean-value k-point, away from Γ, VASP relaxed ten defect structures with PBEsol, and then, with r²SCAN, the best at each charge that the defect held. A relaxation stops, often at its first step in the second functional, once it is predicted to gain under 4 meV more in the first or 8 meV in the second, and that gain is counted. One that runs out of steps may have up to 50 meV left. The size correction (after Kumagai and Oba) uses a static permittivity of 6.9 to 9.0 by axis.", "The remaining notes are on the crystal's structure and ground state.", "The gap in r²SCAN is typically 20 to 30% too narrow, by our tests."], "caution": "Some of these results are doubtful; see the notes after them.", "structure": {"cell": {"a": 6.466, "b": 5.333, "c": 12.036, "beta": 102.59}, "sites": [["Sr", "4e", 0.1852, 0.1097, 0.1905], ["Mg", "4e", 0.347, 0.5857, 0.3945], ["B", "4e", 0.183, 0.0904, 0.4325], ["B", "4e", 0.3558, 0.6334, 0.1172], ["O", "4e", 0.1281, 0.1817, 0.8845], ["O", "4e", 0.1514, 0.6226, 0.8699], ["O", "4e", 0.2849, 0.082, 0.5493], ["O", "4e", 0.3774, 0.6036, 0.2303], ["O", "4e", 0.3978, 0.6493, 0.5666]], "relaxed_in": "r²SCAN", "starting_structure": "a calculated one from the Materials Project"}, "values": {"host_band_gap_eV": 6.62, "stable_charges": [0, -1], "further_charges_may_be_stable": true, "transition_levels": [{"charges": "0/-1", "above_valence_band_eV": 1.95, "below_conduction_band_eV": 4.68, "kind": "hole localised at the defect"}], "formation_energy_with_fermi_level_at_valence_band_top_eV": {"0": 2.05, "-1": 4.0}, "formation_energy_with_fermi_level_in_mid_gap_eV": 0.69, "growth_for_these_energies": {"favours_the_defect": "most", "chemical_potentials_from_elements_at_0_K_eV": {"Li": -3.05, "Sr": -5.93}, "in_equilibrium_with": ["O₂ gas at 1000 K and 1 bar", "solid Mg₂B₂O₅ from the Materials Project", "solid SrB₄O₇ from the Materials Project", "solid Sr₂Mg(BO₃)₂ from the Materials Project", "solid Li₂Sr₄B₁₂O₂₃ from the Materials Project"]}, "unpaired_electrons": {"0": 1, "-1": 0}, "capture_of_a_carrier": {"charge_before": 0, "captures": "electron", "zero_phonon_line_eV": 4.68, "relaxation_energy_eV": 1.37, "mean_phonon_energy_meV": 86, "huang_rhys_factor": null, "classical_barrier_to_nonradiative_capture_eV": 1.99, "emission_peak_if_radiative_eV": 3.3, "emission_width_at_300_K_eV": 0.84}}, "ground_state": {"method": "r²SCAN", "program": "our DFT code", "energy_above_hull_meV_per_atom": 0, "magnetic_order": "none"}, "notes_on_the_results": {"notes": ["Aligned by the mean electrostatic potential, HSE06's valence-band top lies 0.85 eV below r²SCAN's, and its conduction-band bottom 0.26 eV above r²SCAN's, whose gap is 5.51 eV with the supercell's settings. Unless it is said below, a deep level stays put while those edges move, so its depth changes by that edge's shift.", "At the level (0/−1) the hole is localised on and around one O (one with 1 B, 1 Li, 1 Mg and 1 Sr neighbours). Its energy is taken from the orbital that it empties, in the distorted cell with that orbital filled, since r²SCAN would spread it out, and moves with the valence-band top from r²SCAN to HSE06. It isn't known whether the defect can turn positive, since no starting structure put a second hole into the first one's distortion.", "At a charge of −1, it has 4 O at 2.07 to 2.35 Å and 1 B at 2.54 Å, where Sr had 9 O at 2.54 to 2.97 Å and 2 B at 2.92 to 2.98 Å (of which 1 B is now 3.42 Å away and 5 O are now 3.12 to 3.81 Å away), and lies 0.9 Å off the site. At a charge of 0 the defect has the localised hole. 52% of its orbital is on one O, with 40% on another O nearby. The first O's bond to B, of 1.36 Å, hardly changes, its bond to Mg, of 1.98 Å, lengthens by 0.10 Å, its bond to Li, of 2.35 Å, lengthens by 1.36 Å, and its bond to Sr, of 2.50 Å, lengthens by 0.16 Å. The O moves 0.46 Å relative to those neighbours.", "At a charge of 0 the defect can capture an electron from the conduction-band bottom, which frees 4.68 eV. The atoms then move, by 5.3 amu^½ Å in mass-weighted distance, and give 1.37 eV to phonons, so the emission peaks at 3.30 eV. Of that relaxation, 0.38 eV is the correction for the cell's size, mostly for the ions' polarisation beyond it. The motion and its forces are only those within the cell. By the forces that set off that motion, the phonons' mean energy is 86 meV, and so the Huang–Rhys factor is 16. That makes the band 0.81 eV wide at half its height in the cold, and 0.84 eV at 300 K. The two states' parabolas cross 2.0 eV up, which is the classical barrier to capture without light. Any error in HSE06's gap passes into these energies. Stiff modes rule the phonons' mean energy, and far softer ones the atoms' motion, so that Huang–Rhys factor can't be trusted. The electron is taken from its band's edge, though by this method it first traps itself in this crystal, by 0.75 eV, which would lower the zero-phonon line by as much. In our tests in GaN, this method's emission peaks were 0.15 to 0.9 eV too low.", "By this method a hole also traps itself in the perfect crystal, by 1.12 eV, so no more than the rest of its depth binds it to the defect.", "O₂ is taken as no richer than at 1000 K and 1 bar, and all else is at 0 K. With the Fermi level less than 2.63 eV below the conduction-band bottom its energy is below zero, so it would form until it had pushed the Fermi level back.", "Only the nearest neighbours are listed, so longer bonds may be left out. HSE06 often makes so wide a gap too narrow, by a few tenths of an eV or, in the widest, by over 2 eV, so levels may lie further from one edge or both than is given, and one just inside the true gap may be missed. The edges' error also passes into the formation energies of charged states, and of those with a shallow or localised carrier."]}, "run_times": {"this_property": ["Our DFT code, r²SCAN single point (36 atoms, 24 k-points): 11 s on 4 vCPUs (AMD EPYC).", "Our DFT code, HSE06 single point with band energies (36 atoms, 12 k-points, bands at 2 k-points): 89 s on 16 vCPUs (AMD EPYC).", "Our DFT code, r²SCAN single point with band energies (36 atoms, 60 k-points, bands at 4 k-points): 10 s on 16 vCPUs (AMD EPYC).", "Our DFT code, r²SCAN DFPT Γ-point phonons, permittivity and Born charges with their ground state (36 atoms, 24 k-points, further k-points of its own for the field's response): 1.8 min on 16 vCPUs (AMD EPYC).", "pydefect, finite-size charge corrections, 21 runs: 2 to 4 s each on 4 vCPUs, summing to 59 s.", "Its runs, timed or not, include those on the perfect crystal, and any on an element, but not those behind its hull of competing phases."]}}